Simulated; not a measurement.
{"formula": "HfNBr", "space_group": "Pmmn", "property": "spin–orbit splittings at the band edges", "method": {"name": "r²SCAN with spin–orbit coupling", "program": "dft", "known_error": "In our tests on 11 semiconductors with no atom heavier than tellurium, r²SCAN's split-off energies were typically 5% under the measured ones (in Carrier and Wei, arXiv:cond-mat/0403409), while its gaps are usually too narrow, and its spin splittings have had only one test against measurement (Sakano et al., arXiv:1205.3005)."}, "notes": ["The bands, and so the gap, were made self-consistent with spin–orbit coupling, with no atom moved.", "The crystal has an inversion, which with time reversal keeps every level twofold, so no band's spins are split.", "The remaining notes are on the crystal's structure and ground state.", "A real form can lie above another if it is made at high pressure or temperature. DFT can also misrank two forms, as r²SCAN puts rutile above anatase, and hcp Co above bcc.", "The gap in r²SCAN+rVV10 is typically 20 to 30% too narrow, by our tests."], "structure": {"origin_choice": 2, "cell": {"a": 3.558, "b": 4.099, "c": 8.638}, "sites": [["Hf", "2a", 0.25, 0.25, 0.0998], ["N", "2b", 0.25, 0.75, 0.0354], ["Br", "2b", 0.25, 0.75, 0.6605]], "relaxed_in": "r²SCAN+rVV10", "starting_structure": "a measured one from the Crystallography Open Database"}, "values": {"r²SCAN_gap_without_the_coupling_eV": 2.52, "r²SCAN_gap_with_the_coupling_eV": 2.53, "valence_top_at": "Γ", "conduction_bottom_at": "Γ", "valence_spin_splitting_meV": 0, "valence_spin_splitting_coefficient_α_eV_Å": 0, "conduction_spin_splitting_meV": 0, "conduction_spin_splitting_coefficient_α_eV_Å": 0}, "ground_state": {"method": "r²SCAN+rVV10", "program": "dft", "energy_above_hull_meV_per_atom": 22, "magnetic_order": "none"}, "notes_on_the_results": {"notes": ["Without the coupling, neither edge is a threefold level that lies clear of the other bands, so no split-off energy is given.", "The remaining notes are on the crystal's structure and ground state.", "The crystal lies 22 meV per atom above another structure of this formula, one from the Materials Project in space group R-3m."]}, "run_times": {"this_property": ["r²SCAN single point, 2 runs (6 atoms): 7 s (80 k-points) and 8 s (336 k-points) on 4 vCPUs (AMD EPYC).", "r²SCAN single point with band energies, 2 runs (6 atoms, 80 k-points): 5 s (bands at 5 k-points) and 11 s (bands at 100 k-points) on 4 vCPUs (AMD EPYC).", "r²SCAN+SOC single point with band energies (6 atoms, 80 k-points, with a search for the band edges over many further k-points): 8 s on 16 vCPUs (AMD EPYC).", "Together these used 4.2 vCPU-minutes."]}}